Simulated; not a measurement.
{"formula": "Ca2AuGa3", "space_group": "Fmmm", "property": "orbital make-up of the electronic states", "method": {"name": "r²SCAN, with Löwdin's projections of the states", "program": "our DFT code", "known_error": "In our tests on 61 crystals, our DFT code and VASP agreed within 0.05 eV on a centre and 1 point on a share nine times in ten, but another choice of orbitals often changes a share by 10 to 60% of itself, and typically moves a centre by 0.1 eV, or by 0.3 for an early metal's d and 0.7 for a metal's p."}, "notes": ["Our DFT code projects the states on free atoms' orbitals, made orthogonal by Löwdin's method, and our own script averages over energy, so counts and shares are approximate.", "A shell's centre is the mean energy of the middle 80% of its filled states, over all its element's atoms, and its marks are the means around their 10% and 90% points. Its count includes its share of the bonds, so a formally empty shell has one too.", "Energies are from the Fermi level, and states are counted down to −12 eV, or −17 for Ga 4s and Ga 4p. A shell may have gaps between its marks, so its centre is a mean and needn't be a level. Weight in a distant band can pull a mark far out, and the centre too.", "Densities of states are of both spins, and are converged to about 5%, except beside narrow peaks and in dips. Those at the Fermi level are averaged over about 0.1 eV, so beside a steep edge they take in its tail.", "The rest of the states lies in shells that aren't named, such as most elements' outer s, or in no orbital, as between the atoms. Most metals' empty p shells aren't projected on, so their neighbours' counts and shares take in part of that weight.", "The empty d shell of Ca is projected on for the shares, and not for the counts.", "The d shell of Ca is wide enough to take in part of the neighbours' states, so its weight at the Fermi level can be too high.", "These states are calculated without spin–orbit coupling, which would split Au 5d."], "caution": "The crystal's structure or ground state is in some doubt; see the notes after the results.", "values": {"filled_shells": {"Au 5d": {"electrons_per_atom": 9.7, "centre_eV": -4.78, "lower_mark_eV": -5.6, "upper_mark_eV": -4.0}, "Ga 4s": {"electrons_per_atom": 1.3, "centre_eV": -6.39, "lower_mark_eV": -8.6, "upper_mark_eV": -2.1}, "Ga 4p": {"electrons_per_atom": 2.6, "centre_eV": -2.45, "lower_mark_eV": -6.4, "upper_mark_eV": -0.4}}, "states_at_the_fermi_level_per_eV_per_atom": 0.41, "mean_states_per_eV_per_atom_in_ranges_from_the_fermi_level": {"−1.5 to 0 eV": 0.47, "−0.3 to 0 eV": 0.4, "0 to 0.3 eV": 0.35, "0 to 1.5 eV": 0.35}, "shares_at_the_fermi_level_percent": {"Ga 4p": 59, "Ca 3d": 28, "Au 5d": 4, "Ga 4s": 2, "the rest": 7}, "states_at_the_fermi_level_per_eV_per_atom_of_its_element": {"Ca 3d": 0.34, "Au 5d": 0.099, "Ga 4s": 0.019, "Ga 4p": 0.49}}, "structure": {"cell": {"a": 7.449, "b": 8.957, "c": 15.54}, "sites": [["Ca", "8f", 0.25, 0.25, 0.25], ["Ca", "8g", 0.2424, 0, 0], ["Au", "8i", 0, 0, 0.1676], ["Ga", "8i", 0, 0, 0.3349], ["Ga", "16m", 0, 0.2479, 0.4172]], "relaxed_in": "r²SCAN", "starting_structure": "a calculated one from the Alexandria database"}, "ground_state": {"method": "r²SCAN", "program": "our DFT code", "energy_above_hull_meV_per_atom": 26, "magnetic_order": "none"}, "notes_on_the_results": {"notes": ["Within 1.5 eV of the Fermi level the density of states, per eV and atom and averaged over about 0.1 eV, is highest (0.63) at −0.80 eV. It stays above half of that from −2.33 to +0.18 eV, which reaches beyond those 1.5 eV. Within 1.5 eV of the Fermi level it is lowest (0.26) at +0.35 eV.", "The remaining notes are on the crystal's structure and ground state.", "Another structure of this formula, one built by analogy with a form of Ca₂ZnGa₃, in space group Cm, lies 20 meV per atom below the crystal."]}, "run_times": {"this_property": ["Our DFT code, r²SCAN single point with density of states, 2 runs (12 atoms, 7×7×7 k-mesh, 12×12×12 k-mesh for the density of states): 27 to 59 s each on 16 vCPUs (AMD EPYC).", "Of these, the runs added for the analysis of the shells (methods run: r²SCAN) used 16 vCPU-minutes.", "Of these, the runs added for the analysis of the Fermi level (methods run: r²SCAN) used 7.2 vCPU-minutes.", "A calculation may also rest on runs that weren't added for it."]}}